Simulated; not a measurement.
{"formula": "Rb2HfBr4F2", "space_group": "C2/m", "property": "band gap", "method": {"name": "HSE06, without phonons or spin–orbit coupling, but for the values that name the coupling", "program": "dft"}, "notes": ["The change that spin–orbit coupling makes to the gap is from HSE06 made self-consistent with it.", "Coordinates of k are in the reciprocal axes of the conventional cell."], "values": {"band_gap_eV": 4.43, "gap_type": "indirect", "valence_top_at": "zone-boundary point k = (0, 0, 0.5)", "conduction_bottom_at": "Γ", "least_direct_gap_eV": 4.55, "least_direct_gap_at": "zone-boundary point k = (0, 0, 0.5)", "band_gap_with_spin_orbit_eV": 4.41, "least_direct_gap_with_spin_orbit_eV": 4.53}, "structure": {"cell": {"a": 11.703, "b": 7.529, "c": 5.843, "beta": 102.88}, "sites": [["Rb", "4i", 0.3283, 0, 0.6674], ["Hf", "2a", 0, 0, 0], ["Br", "8j", 0.0999, 0.2502, 0.799], ["F", "4i", 0.1366, 0, 0.267]], "relaxed_in": "r²SCAN+rVV10", "starting_structure": "a calculated one from the Alexandria database"}, "ground_state": {"method": "r²SCAN+rVV10", "program": "dft", "energy_above_hull_meV_per_atom": 52, "band_gap_eV": 3.62, "band_gap_with_spin_orbit_eV": 3.6, "magnetic_order": "none"}, "notes_on_the_results": {"on_the_method": {"known_error": "In our tests on ten ionic halides to which it gave 4 to 6 eV, HSE06 was 1.1 to 2.6 eV narrower than the measured band gap."}}, "run_times": {"this_property": ["HSE06 single point with band energies (9 atoms, 30 k-points, bands at 5 k-points): 9 s on 16 vCPUs (Intel Xeon).", "HSE06 single point (9 atoms, 18 k-points): 10 s on 16 vCPUs (Intel Xeon).", "HSE06+SOC single point (9 atoms, 18 k-points): 17 s on 16 vCPUs (AMD EPYC).", "Together these used 9.6 vCPU-minutes."]}}